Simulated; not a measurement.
{"formula": "La2NiRh", "space_group": "Amm2", "property": "optical response and colour of a metal", "method": {"name": "r²SCAN", "program": "dft", "known_error": "In our tests on 21 metals, its reflectance near 633 nm missed the measured one by 4 percentage points in the median, but by 19 to 28 in copper, TiN and AuAl₂, and in an earlier test by 38 in VN."}, "notes": ["The spectrum is that of independent particles, without local fields or spin–orbit coupling. The free electrons' damping isn't calculated, but taken as 0.1 eV. The transitions between bands are smeared by 0.1 eV, and their lifetimes, which would smooth peaks and dips, are left out.", "A reflectance is a flat surface's at normal incidence, and the colour is that of its mirror reflection in daylight. They and ε are means over polarisations. The film is free-standing and has that mean ε, and the sunlight is AM1.5G. The sphere is far smaller than the wavelength, and a value for a range is a mean over photon energy.", "r²SCAN misplaces the f levels of La, so the transitions from or to them are unreliable.", "The lowest plasmon is taken as the first energy at which ε₁ rises through zero with an ε₂ under 2, or under 5 if that zero is sharp. The strongest peak of energy loss can lie far higher. Over 8 eV ε₁ often grazes zero, so the plasmon can be many eV wide, and another zero could have counted. Its energy hasn't been tested against measurement."], "structure": {"cell": {"a": 4.184, "b": 3.945, "c": 11.254}, "sites": [["La", "2a", 0, 0, 0], ["La", "2b", 0.5, 0, 0.2707], ["Ni", "2a", 0, 0, 0.7158], ["Rh", "2b", 0.5, 0, 0.5518]], "relaxed_in": "r²SCAN", "starting_structure": "a calculated one from the Open Quantum Materials Database"}, "values": {"unscreened_plasma_energy_of_free_electrons_eV": 4.34, "least_unscreened_plasma_energy_over_polarisations_eV": 3.6, "polarisation_of_plasmon_and_onset": "along a", "lowest_plasmon_eV": 10.35, "interband_onset_eV": null, "reflectance_percent": {"450 nm": 55, "550 nm": 58, "633 nm": 58, "650 nm": 57}, "permittivity_at_633_nm": {"ε1": 1.1, "ε2": 27}, "interband_ε2": {"0.5 eV": 30, "0.75 eV": 26, "1 eV": 30, "1.25 eV": 26, "1.5 eV": 28, "2 eV": 27, "3 eV": 16, "5 eV": 6.5}, "colour_CIELAB": {"L*": 81, "a*": 0, "b*": 3, "C*": 3}, "sunlight_absorbed_by_an_opaque_piece_percent": 42, "daylight_through_a_10_nm_film_percent": 19, "width_of_hyperbolic_range_eV": 0.0, "absorption_of_a_small_sphere_in_water_um2_per_um3": {"400 to 700 nm": 14, "700 to 1350 nm": 4.5}, "mean_interband_ε2_from_800_to_2500_nm": 27}, "ground_state": {"method": "r²SCAN", "program": "dft", "energy_above_hull_meV_per_atom": 12, "magnetic_order": "none"}, "notes_on_the_results": {"notes": ["The free electrons' plasma energy is 4.34 eV (4.7 along a, 4.6 along b and 3.6 along c). The plasmon is given for light polarised along a, where the crystal conducts best. With the transitions between bands, the lowest plasmon lies at 10.35 eV, where that polarisation's ε₁ rises through zero and ε₂, with the free electrons' part, is 0.78.", "For light polarised along a, the ε₂ of the transitions between bands is already over 1 at 0.3 eV, the lowest energy that is looked at, so no onset is given. A clear window, in which it stays under 1 just above the plasmon, is looked for only where the plasmon lies under 5 eV.", "At 633 nm, by axis, ε is −3.5 + 26i along a, 0.46 + 29i along b and 6.2 + 25i along c. Depending on the polarisation, it reflects 60% along a, 59% along b and 54% along c, a contrast of 6 points.", "The absorption of a small sphere of it in water has no strong, clear peak between 0.5 and 5 eV, but rises to 80 μm² per μm³ by 5 eV. The sphere's plasmon needs ε₁ near −3.5 and a small ε₂.", "From 0.78 eV to 2.12 eV, ε₁ is negative for one polarisation and positive for another, and that is the widest of several such stretches. But to count as hyperbolic it has to be larger in size than ε₂ in both, and no such range is 0.05 eV wide. Within that stretch it comes nearest at 2.01 eV, where ε is −4.4 + 26i along a, −0.69 + 28i along b and 4.3 + 26i along c."]}, "run_times": {"this_property": ["r²SCAN single point with independent-particle optics (4 atoms, 648 k-points, 61 empty bands, k·p interpolation between the k-points): 19 min on 4 vCPUs (AMD EPYC)."]}}